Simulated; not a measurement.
{"formula": "K2ZnCr4O14·2H2O", "space_group": "P-1", "property": "Seebeck coefficient against doping and temperature", "of": {"carriers": "holes"}, "method": {"name": "Boltzmann equation at a constant relaxation time, on HSE06's bands with spin–orbit coupling", "program": "The DFT code and BoltzTraP2 26.3.1", "known_error": "In our only tests with gaps over 1 eV in r²SCAN, on three oxides and TiCoSb, whose gaps reach 2.2 eV, it fell short of all 14 measured coefficients, typically by a third. Our tests had bands that were fitted to HSE06's levels at fewer k-points."}, "notes": ["Each mass is that of one parabolic band with as many holes and the same conductivity or Seebeck coefficient.", "The values without an axis are for grains of all orientations side by side. In so low a symmetry the axes are the conductivity's principal ones, which are found anew at each doping and temperature.", "While one sign of carrier conducts, the coefficient depends on how the relaxation time changes with energy, and not on its length. The second set of values has scattering in proportion to the density of states, which in doped crystals missed measurements by more, nearly always falling short, and sometimes had the wrong sign.", "Doping only moves the Fermi level in the static crystal's bands, which is crude at 10²¹ per cm³. Phonon drag and polarons are left out, and whether the crystal can be so doped or so heated isn't calculated.", "The remaining notes are on the crystal's structure and ground state.", "In a chromate or an alkali metal's vanadate, the gap in r²SCAN can be too wide, as four were by 15 to 23% in our tests."], "caution": "Some of these results are doubtful; see the notes after them.", "structure": {"cell": {"a": 6.731, "b": 7.709, "c": 7.868, "alpha": 88.41, "beta": 80.95, "gamma": 64.11}, "sites": [["K", "2i", 0.2953, 0.2568, 0.3266], ["Zn", "1a", 0, 0, 0], ["Cr", "2i", 0.2552, 0.7972, 0.3388], ["Cr", "2i", 0.2776, 0.4964, 0.8408], ["O", "2i", 0.0291, 0.788, 0.4264], ["O", "2i", 0.151, 0.478, 0.6924], ["O", "2i", 0.166, 0.7132, 0.9259], ["O", "2i", 0.2045, 0.9516, 0.1863], ["O", "2i", 0.2426, 0.0475, 0.8323], ["O", "2i", 0.2815, 0.3407, 0.9831], ["O", "2i", 0.37, 0.8565, 0.4748], ["O", "2i", 0.4418, 0.5628, 0.2516], ["H", "2i", 0.1813, 0.0995, 0.7276], ["H", "2i", 0.2595, 0.1525, 0.8872]], "relaxed_in": "r²SCAN", "starting_structure": "a measured one from the Crystallography Open Database"}, "values": {"net_doping_per_cm3": [1e+18, 1e+19, 1e+20, 1e+21], "seebeck_coefficient_microvolt_per_K": {"300 K": [721, 523, 326, 139], "600 K": [796, 598, 400, 205], "900 K": [832, 634, 436, 238]}, "seebeck_coefficient_with_scattering_by_density_of_states_microvolt_per_K": {"300 K": [663, 465, 269, 92], "600 K": [760, 562, 364, 174], "900 K": [807, 608, 410, 215]}, "seebeck_coefficient_by_axis_microvolt_per_K": {"best conducting": {"300 K": [721, 522, 325, 139], "600 K": [805, 607, 409, 217], "900 K": [840, 642, 444, 246]}, "second": {"300 K": [717, 518, 322, 136], "600 K": [784, 586, 387, 188], "900 K": [818, 620, 421, 223]}, "third": {"300 K": [731, 532, 335, 144], "600 K": [791, 592, 394, 196], "900 K": [832, 634, 435, 238]}}, "conductivity_over_relaxation_time_1e18_per_ohm_m_s": {"300 K": [0.0029, 0.029, 0.28, 2.3], "600 K": [0.0017, 0.017, 0.17, 1.5], "900 K": [0.0012, 0.012, 0.12, 1.1]}, "conductivity_over_relaxation_time_by_axis_1e18_per_ohm_m_s": {"best conducting": {"300 K": [0.0043, 0.043, 0.42, 3.4], "600 K": [0.0026, 0.026, 0.26, 2.4], "900 K": [0.002, 0.02, 0.2, 1.9]}, "second": {"300 K": [0.0027, 0.027, 0.27, 2.1], "600 K": [0.0015, 0.015, 0.15, 1.3], "900 K": [0.001, 0.01, 0.1, 0.93]}, "third": {"300 K": [0.0015, 0.015, 0.15, 1.3], "600 K": [0.00091, 0.0091, 0.09, 0.8], "900 K": [0.00064, 0.0064, 0.064, 0.59]}}, "fermi_level_below_the_valence_band_top_eV": {"300 K": [-0.16, -0.1, -0.04, 0.03], "600 K": [-0.39, -0.27, -0.15, -0.02], "900 K": [-0.62, -0.45, -0.27, -0.08]}, "conductivity_mass_in_electron_masses": {"300 K": [9.8, 9.8, 10, 13], "600 K": [17, 17, 17, 19], "900 K": [23, 23, 23, 25]}, "seebeck_mass_in_electron_masses": {"300 K": [5.8, 5.8, 5.8, 5.5], "600 K": [5.2, 5.2, 5.2, 5.0], "900 K": [4.6, 4.6, 4.6, 4.4]}, "highest_power_factor_over_relaxation_time_1e10_W_per_m_K2_s": {"300 K": 4.7, "600 K": 6.3, "900 K": 6.4}, "doping_at_that_power_factor_per_cm3": {"300 K": 6e+20, "600 K": 1e+21, "900 K": 1e+21}, "seebeck_coefficient_at_that_power_factor_microvolt_per_K": {"300 K": 181, "600 K": 205, "900 K": 238}, "gap_of_these_bands_eV": 4.11}, "ground_state": {"method": "r²SCAN", "program": "dft", "energy_above_hull_meV_per_atom": 0, "magnetic_order": "none"}, "notes_on_the_results": {"notes": ["The holes are so heavy that they may hop rather than move in bands, which the calculation assumes.", "HSE06's levels were calculated at every k-point. A rough fit to them, from r²SCAN's bands, served only to choose the first of those k-points.", "The bands have a gap of 4.11 eV, against a gap of 2.89 eV in r²SCAN with spin–orbit coupling.", "Within 0.3 eV of their top, the valence bands have maxima at the zone-boundary point k = (0.5, 0.5, 0.5) (one valley), at the zone-boundary point k = (0.5, 0.5, 0) (one valley, 0.10 eV lower) and at the zone-boundary point k = (0, 0.5, 0) (one valley, 0.27 eV lower). Here k is in the reciprocal axes of the conventional cell. Valleys with a barrier of under 15 meV between them count as one. Where two bands cross, the interpolation can make the crossing look like a valley.", "The sums count the calculated bands' states within 1.2 eV of the band edges, with BoltzTraP2's limit on the Fermi function's argument (fd._FD_XMAX) set to 60. For the second set, our script finds the mean squared velocity at each energy in bins of 0.005 meV, on up to eight randomly shifted k-meshes.", "BoltzTraP2 interpolated the bands from 62 k-points that symmetry leaves distinct, and misses further points near the edges by about 3 meV. As a check, the sums were repeated with those further points in the interpolation, with other random shifts. That changes the given tables of Seebeck coefficients and conductivities by 5% or less, with a coefficient's size taken as at least 86 μV/K and at most 500.", "The highest power factor is sought among the dopings of 10¹⁷ to 10²¹ per cm³ that give the coefficient the carriers' own sign, and leave the Fermi level within 0.5 eV of the gap. At 600 and 900 K it is still rising at one of those limits."]}, "run_times": {"this_property": ["r²SCAN+SOC single point with band energies, 4 runs (27 atoms, 36 k-points): from 13 s (bands at 7 k-points) to 44 s (bands at 62 k-points) on 16 vCPUs (AMD EPYC), summing to 2.0 min.", "Gaussian-process model of a hybrid's correction to the bands, 4 runs: 1 to 2 s each on 4 vCPUs, summing to 6 s.", "HSE06+SOC single point with band energies, 4 runs (27 atoms, 12 k-points, light settings): from 2.0 min to 3.1 min (both of those: bands at 9 k-points) on 32 vCPUs (Intel Xeon), summing to 9.8 min.", "HSE06+SOC single point with band energies, 2 runs (27 atoms, 12 k-points, light settings): 10 min (bands at 55 k-points) and 19 min (bands at 54 k-points) on 32 vCPUs (Intel Xeon).", "BoltzTraP2, band interpolation and Boltzmann transport, 2 runs (27 atoms, 21 bands): 22 s (62 irreducible k-points) and 24 s (102 irreducible k-points) on 4 vCPUs (AMD EPYC).", "BoltzTraP2, band interpolation and search for valleys (27 atoms, 21 bands, 62 irreducible k-points): 3 s on 4 vCPUs (AMD EPYC).", "Together these used 22 vCPU-hours."]}}